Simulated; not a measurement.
{"formula": "C7H5N", "space_group": "C2/c", "property": "band gap", "method": {"name": "HSE06, without phonons or spin–orbit coupling, but for the values that name the coupling", "program": "dft", "known_error": "In our tests on crystals of molecules or rare-gas atoms, HSE06's gap was 2 to 4.6 eV narrower than our G₀W₀'s and 3.8 narrower than one measured band gap, though 0.3 above one edge of absorption."}, "notes": ["HSE06's band edges were sought on its k-mesh, at points where the ground state's bands lie at or near their edges, and where its own levels pointed to a narrower gap. So a place that symmetry doesn't fix is usually taken from those bands, and is only rough.", "Coordinates of k are in the reciprocal axes of the conventional cell."], "structure": {"cell": {"a": 9.598, "b": 8.637, "c": 7.069, "beta": 118.33}, "sites": [["C", "4e", 0, 0.0679, 0.25], ["C", "4e", 0, 0.2079, 0.25], ["C", "4e", 0, 0.3721, 0.25], ["C", "8f", 0.1305, 0.3836, 0.7934], ["C", "8f", 0.1369, 0.4563, 0.2949], ["H", "4e", 0, 0.9426, 0.25], ["H", "8f", 0.2368, 0.3178, 0.8299], ["H", "8f", 0.2472, 0.3983, 0.3337], ["N", "4e", 0, 0.6975, 0.25]], "relaxed_in": "r²SCAN+rVV10", "starting_structure": "a measured one from the Crystallography Open Database"}, "values": {"band_gap_eV": 4.29, "gap_type": "indirect", "valence_top_at": "near k = (0.77, 0, 0.07)", "conduction_bottom_at": "near k = (0, 0.1, 0)", "least_direct_gap_eV": 4.46, "least_direct_gap_at": "near k = (0.32, 0, 0.03)", "band_gap_with_spin_orbit_eV": 4.29}, "ground_state": {"method": "r²SCAN+rVV10", "program": "dft", "energy_above_hull_meV_per_atom": 366, "band_gap_eV": 3.5, "magnetic_order": "none"}, "notes_on_the_results": {"notes": ["Spin–orbit coupling doesn't change the gap in r²SCAN on this structure, and so is taken not to change HSE06's.", "The remaining notes are on the crystal's structure and ground state.", "Its volume ends 9% smaller than in the measured structure from which it began. The calculation leaves out thermal and zero-point expansion."]}, "run_times": {"this_property": ["HSE06 single point with band energies (26 atoms, 3×3×3 k-mesh, bands at 8 k-points): 15 s on 16 vCPUs (Intel Xeon).", "r²SCAN single point (26 atoms, 36 k-points): 12 s on 4 vCPUs (Intel Xeon).", "r²SCAN single point (26 atoms, 144 k-points): 8 s on 16 vCPUs (Intel Xeon).", "r²SCAN single point with band energies, 3 runs (26 atoms, 36 k-points): from 7 s (bands at 36 k-points) to 11 s (bands at 106 k-points) on 16 vCPUs (Intel Xeon), summing to 26 s.", "r²SCAN+SOC single point with band energies (26 atoms, 36 k-points, with a search for the band edges over many further k-points): 5 s on 16 vCPUs (AMD EPYC).", "Together these used 15 vCPU-minutes.", "Of these, the runs added for a study of the band edges with spin–orbit coupling (methods run: r²SCAN, r²SCAN+SOC) used 11 vCPU-minutes.", "A calculation may also rest on runs that weren't added for it."]}}